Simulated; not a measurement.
{"material": "amorphous Si₄₆Li₂₃Ti₁₉Al₁₂ oxide", "family": "silicate glasses and oxynitrides", "design": {"base": "Si", "second": "Ti", "second_percent": 19, "third": "Li", "third_percent": 23, "fourth": "Al", "fourth_percent": 12, "nitrogen": 0}, "nominal_atomic_percent": {"Al": 4.62, "Li": 8.86, "O": 61.46, "Si": 17.73, "Ti": 7.32}, "method": "One cell of this glass, which learned potentials quenched from the melt and DFT then relaxed. One cell's values scatter about the glass's. Springs kept the hot anions from pairing. So fast a quench leaves more disorder than a real glass has, and the composition may really crystallise or unmix. VASP then calculated the cells in r²SCAN+rVV10 at one k-point, without spin. A cell counts as relaxed if no force is over 0.15 eV/Å. A learned potential proposes how the ions follow a strain or a field, and directions in which it slides are pinned. That can leave one cell's modulus a fifth too high. The moduli are Voigt's averages, an upper bound. Neighbours are counted within 1.32 times the cation's usual distance to its three nearest anions, and their means are over the cations. The mean bond length averages each kind of bond's median. The formation energy is from the elements' crystals and molecules, whose runs had their own cutoff and k-meshes, with no correction. The electrons' responses are plain r²SCAN's. The spectrum is of independent electrons on a finer mesh, with the empty bands raised by HSE06's shift. Tauc's line is fitted where α is 30,000 to 200,000 per cm, and no gap is given where it ends well below the cells' lowest transitions. The index is at 633 nm, from ε∞ in a finite field, with that spectrum's dispersion.", "check_against_measurements": {"summary": "Against measurements on dense films and bulk glasses of oxides and oxynitrides, this method's mean error, and its root-mean-square error in a change, were: density 1% low and 5% (45 cases); Young's modulus 18% low and 21% (29 cases); index 1% high and 3% (34 cases); dielectric constant κ 3% low and 37% (76 cases); Tauc gap 13% low and 23% (31 cases, and 1 with no value). Over amorphous materials of all sorts, they were 1% high and 2% for 50 bond lengths, and 1% high and 13% for 53 coordination numbers. No formation energy or thermal conductivity was compared.", "properties": {"density": {"bar": "met", "least_change_taken_as_resolved": "12%"}, "Young's modulus": {"bar": "missed, with an error in a change of 21% (23% among films), against a bar of 11% and 64% for predicting no change", "least_change_taken_as_resolved": "26%"}, "refractive index": {"bar": "missed, with an error in a change of 4.1% among films, against a bar of 3.5% and 19% for predicting no change", "least_change_taken_as_resolved": "7%"}, "dielectric constant κ": {"bar": "missed, with an error in a change of 37% (45% among films), against a bar of 15% and 90% for predicting no change", "least_change_taken_as_resolved": "57%"}, "Tauc gap": {"bar": "missed, with an error in a change of 23%, against a bar of 9% and 39% for predicting no change", "least_change_taken_as_resolved": "26%"}, "mean bond length": {"bar": "missed, with an error in a change of 2.7% among films, against a bar of 2% and 22% for predicting no change", "least_change_taken_as_resolved": "4%"}, "mean coordination number": {"bar": "missed, with an error in a change of 13% (15% among films), against a bar of 10% and 69% for predicting no change", "least_change_taken_as_resolved": "17%"}}}, "atoms_in_the_cell": {"Al": 5, "Li": 9, "O": 62, "Si": 18, "Ti": 7}, "density_g_per_cm3": 2.465, "youngs_modulus_gpa": 63.144, "mean_coordination": 4.103, "mean_bond_length_angstrom": 1.775, "formation_energy_ev_per_atom": -2.983, "static_dielectric_constant": 5.903, "refractive_index": 1.615, "tauc_gap_ev": 4.966, "bulk_modulus_gpa": 38.319, "shear_modulus_gpa": 25.766, "electronic_dielectric_constant": 2.553, "hse06_gap_between_levels_at_gamma_ev": 4.952, "failures": [], "structure_from_the_learned_potential": {"cubic_cell_side_angstrom": 11.076, "positions_angstrom": {"Al": [[9.355, 5.945, 10.828], [10.264, 0.231, 10.235], [6.935, 6.711, 4.969], [0.396, 8.855, 5.651], [7.862, 0.781, 5.831]], "Li": [[6.436, 5.01, 9.313], [5.995, 2.522, 0.364], [5.971, 10.605, 7.275], [6.433, 7.214, 0.786], [9.94, 8.757, 8.756], [5.353, 2.143, 5.218], [9.872, 6.243, 6.077], [1.553, 10.884, 9.481], [4.525, 3.598, 7.854]], "O": [[10.907, 8.441, 1.48], [6.044, 8.12, 7.327], [2.401, 2.887, 7.652], [0.668, 7.208, 6.285], [4.431, 3.502, 0.926], [8.591, 8.515, 2.603], [6.596, 0.786, 1.202], [1.606, 10.732, 1.969], [0.279, 4.222, 3.184], [4.489, 10.534, 2.662], [8.841, 4.579, 6.918], [10.672, 8.857, 4.153], [8.198, 7.431, 5.954], [6.871, 0.465, 4.322], [4.444, 4.768, 3.278], [6.588, 3.612, 7.79], [8.727, 2.517, 8.609], [2.571, 2.967, 2.675], [10.559, 5.11, 0.715], [5.21, 7.217, 5.111], [8.647, 4.97, 9.559], [4.685, 4.365, 9.544], [11.051, 1.106, 0.439], [10.035, 10.723, 2.361], [3.592, 5.928, 0.463], [3.406, 10.46, 10.858], [5.557, 10.515, 9.163], [9.927, 6.263, 3.005], [6.419, 6.666, 10.041], [0.076, 9.725, 10.214], [3.232, 8.175, 1.754], [7.622, 10.024, 6.263], [6.491, 1.812, 9.865], [1.176, 0.797, 6.556], [7.249, 6.447, 3.33], [10.164, 7.368, 10.169], [1.475, 6.201, 2.065], [10.752, 9.734, 7.006], [6.545, 5.151, 5.659], [2.025, 5.685, 7.962], [9.576, 0.928, 6.246], [6.642, 9.183, 11.067], [7.52, 2.658, 5.449], [8.561, 11.04, 10.253], [3.478, 1.197, 5.852], [1.968, 9.58, 5.385], [2.246, 3.978, 10.409], [3.323, 7.696, 6.943], [2.748, 5.776, 5.376], [4.621, 9.779, 6.071], [4.41, 3.684, 5.922], [10.895, 4.008, 8.516], [0.371, 1.653, 3.095], [4.367, 8.333, 9.503], [1.612, 7.619, 10.878], [8.108, 8.542, 8.495], [8.186, 6.449, 0.959], [6.838, 1.089, 7.316], [5.079, 2.25, 3.168], [2.988, 10.392, 8.31], [10.905, 0.704, 8.683], [1.518, 2.985, 5.102]], "Si": [[4.73, 8.184, 6.331], [3.762, 4.482, 10.807], [4.112, 3.383, 2.53], [2.464, 6.946, 1.02], [1.189, 2.961, 3.512], [9.294, 4.024, 8.438], [7.397, 3.946, 6.346], [7.137, 2.158, 8.458], [0.234, 0.556, 1.924], [2.167, 2.089, 6.257], [0.134, 8.294, 10.975], [2.139, 6.596, 6.621], [10.738, 0.298, 7.122], [8.514, 6.889, 2.466], [4.064, 9.9, 9.464], [0.027, 5.456, 2.177], [10.08, 9.148, 2.712], [7.673, 8.616, 6.956]], "Ti": [[1.589, 4.134, 8.731], [3.182, 9.973, 1.569], [5.895, 0.61, 2.879], [4.445, 5.147, 5.051], [2.963, 10.548, 6.411], [6.857, 10.986, 10.646], [6.295, 8.24, 9.468]]}}, "structure_relaxed_by_dft": {"cubic_cell_side_angstrom": 11.099, "positions_angstrom": {"Al": [[9.389, 5.972, 10.863], [10.261, 0.243, 10.245], [6.952, 6.708, 4.994], [0.426, 8.876, 5.649], [7.874, 0.795, 5.855]], "Li": [[6.427, 4.992, 9.345], [5.969, 2.463, 0.421], [5.978, 10.644, 7.288], [6.544, 7.327, 0.737], [9.984, 8.766, 8.749], [5.455, 2.141, 5.16], [9.926, 6.279, 6.012], [1.496, 10.803, 9.414], [4.521, 3.553, 7.863]], "O": [[10.84, 8.452, 1.483], [6.07, 8.154, 7.316], [2.423, 2.926, 7.646], [0.703, 7.233, 6.279], [4.42, 3.543, 0.906], [8.573, 8.506, 2.704], [6.595, 0.718, 1.209], [1.548, 10.731, 1.933], [0.306, 4.227, 3.185], [4.429, 10.607, 2.695], [8.851, 4.583, 6.949], [10.71, 8.866, 4.163], [8.223, 7.45, 5.953], [6.812, 0.505, 4.372], [4.437, 4.776, 3.292], [6.605, 3.603, 7.835], [8.759, 2.536, 8.665], [2.584, 2.951, 2.676], [10.588, 5.143, 0.734], [5.233, 7.233, 5.113], [8.698, 4.993, 9.594], [4.637, 4.413, 9.529], [10.981, 1.116, 0.461], [10.012, 10.738, 2.406], [3.565, 5.968, 0.455], [3.441, 10.443, 10.896], [5.556, 10.565, 9.177], [9.967, 6.27, 3.045], [6.486, 6.675, 10.045], [0.045, 9.757, 10.245], [3.237, 8.212, 1.793], [7.643, 10.057, 6.242], [6.498, 1.822, 9.912], [1.182, 0.804, 6.579], [7.303, 6.362, 3.377], [10.189, 7.384, 10.177], [1.474, 6.249, 2.095], [10.802, 9.754, 7.006], [6.547, 5.169, 5.722], [2.018, 5.747, 8.025], [9.598, 0.926, 6.243], [6.673, 9.186, 11.045], [7.526, 2.669, 5.482], [8.559, 11.071, 10.218], [3.492, 1.197, 5.873], [1.99, 9.611, 5.378], [2.214, 4.006, 10.439], [3.344, 7.728, 6.946], [2.789, 5.733, 5.462], [4.643, 9.808, 6.065], [4.48, 3.644, 5.905], [10.936, 4.02, 8.5], [0.37, 1.644, 3.1], [4.412, 8.34, 9.49], [1.6, 7.69, 10.943], [8.139, 8.581, 8.481], [8.243, 6.503, 0.982], [6.907, 1.076, 7.372], [5.114, 2.263, 3.101], [2.997, 10.388, 8.322], [10.917, 0.689, 8.69], [1.53, 2.97, 5.099]], "Si": [[4.749, 8.211, 6.323], [3.737, 4.524, 10.819], [4.115, 3.4, 2.514], [2.46, 6.992, 1.046], [1.197, 2.951, 3.51], [9.329, 4.043, 8.468], [7.401, 3.954, 6.391], [7.173, 2.157, 8.511], [0.181, 0.548, 1.933], [2.177, 2.091, 6.269], [0.103, 8.326, 11.011], [2.163, 6.614, 6.656], [10.764, 0.3, 7.122], [8.543, 6.876, 2.515], [4.079, 9.908, 9.481], [0.041, 5.474, 2.198], [10.063, 9.159, 2.745], [7.701, 8.651, 6.94]], "Ti": [[1.605, 4.163, 8.745], [3.154, 10.006, 1.582], [5.883, 0.591, 2.886], [4.48, 5.132, 5.072], [2.986, 10.571, 6.418], [6.867, 11.003, 10.652], [6.334, 8.241, 9.449]]}}, "run_times": ["melt and quench on the learned potential PET-MAD-S 1.6 (with VASP's single points, to correct its pressure), 6 runs (97 to 104 atoms): 2,855 to 8,077 s each on 4 vCPUs (AMD EPYC, Intel Xeon).", "r²SCAN+rVV10 relaxation in VASP, 6 runs (97 to 104 atoms): 286 to 642 s each on 16 vCPUs (AMD EPYC).", "r²SCAN response to a field in VASP, 4 runs (101 to 104 atoms): 963 to 3,103 s each on 16 vCPUs (AMD EPYC, Intel Xeon).", "r²SCAN response to a field in VASP (again, by damped steps, as the Born charges had missed their sum rule), 2 runs (101 to 103 atoms): 1,546 to 1,547 s each on 16 vCPUs (AMD EPYC).", "r²SCAN+rVV10 force constants in VASP, 4 runs (101 to 104 atoms): 626 to 707 s each on 16 vCPUs (AMD EPYC).", "r²SCAN+rVV10 elastic constants in VASP, 6 runs (97 to 104 atoms): 686 to 1,657 s each on 16 vCPUs (AMD EPYC, Intel Xeon).", "HSE06 levels in VASP, 4 runs (101 to 104 atoms): 149 to 218 s each on 16 vCPUs (AMD EPYC).", "r²SCAN optical spectrum in VASP, 4 runs (101 to 104 atoms): 463 to 529 s each on 16 vCPUs (AMD EPYC, Intel Xeon)."]}